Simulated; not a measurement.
{"formula": "Mn2NiAl", "space_group": "F-43m", "property": "orbital make-up of the electronic states", "method": {"name": "r²SCAN, with Löwdin's projections of the states", "program": "our DFT code", "known_error": "In our tests on 61 crystals, our DFT code and VASP agreed within 0.05 eV on a centre and 1 point on a share nine times in ten, but another choice of orbitals often changes a share by 10 to 60% of itself, and typically moves a centre by 0.1 eV, or by 0.3 for an early metal's d and 0.7 for a metal's p."}, "notes": ["Our DFT code projects the states on free atoms' orbitals, made orthogonal by Löwdin's method, and our own script averages over energy, so counts and shares are approximate.", "A shell's centre is the mean energy of the middle 80% of its filled states, over all its element's atoms, and its marks are the means around their 10% and 90% points. Its count includes its share of the bonds, so a formally empty shell has one too.", "Energies are from the Fermi level, and states are counted down to −12 eV, or −17 for Al 3p. A shell may have gaps between its marks, so its centre is a mean and needn't be a level. Weight in a distant band can pull a mark far out, and the centre too.", "Densities of states are of both spins, and are converged to about 5%, except beside narrow peaks and in dips. Those at the Fermi level are averaged over about 0.1 eV, so beside a steep edge they take in its tail.", "The rest of the states lies in shells that aren't named, such as most elements' outer s, or in no orbital, as between the atoms. Most metals' empty p shells aren't projected on, so their neighbours' counts and shares take in part of that weight.", "The remaining notes are on the crystal's structure and ground state.", "r²SCAN can give a metal moments that are too large, or that the real one lacks, and can choose the wrong order.", "r²SCAN's large moments on Mn made several metals' volumes over 5% too large in our tests."], "caution": "The crystal's structure or ground state is in some doubt; see the notes after the results.", "values": {"filled_shells": {"Mn 3d": {"electrons_per_atom": 5.6, "centre_eV": -3.24, "lower_mark_eV": -4.7, "upper_mark_eV": -1.1}, "Ni 3d": {"electrons_per_atom": 8.9, "centre_eV": -2.16, "lower_mark_eV": -3.8, "upper_mark_eV": -1.0}, "Al 3p": {"electrons_per_atom": 2.9, "centre_eV": -3.6, "lower_mark_eV": -6.4, "upper_mark_eV": -0.8}}, "states_at_the_fermi_level_per_eV_per_atom": 0.49, "mean_states_per_eV_per_atom_in_ranges_from_the_fermi_level": {"−1.5 to 0 eV": 0.63, "−0.3 to 0 eV": 0.53, "0 to 0.3 eV": 0.52, "0 to 1.5 eV": 0.77}, "shares_at_the_fermi_level_percent": {"Mn 3d": 51, "Ni 3d": 25, "Al 3p": 12, "the rest": 12}, "states_at_the_fermi_level_per_eV_per_atom_of_its_element": {"Mn 3d": 0.5, "Ni 3d": 0.5, "Al 3p": 0.24}}, "structure": {"cell": {"a": 5.904}, "sites": [["Mn", "4a", 0, 0, 0], ["Mn", "4c", 0.25, 0.25, 0.25], ["Ni", "4b", 0.5, 0.5, 0.5], ["Al", "4d", 0.75, 0.75, 0.75]], "relaxed_in": "r²SCAN", "starting_structure": "a calculated one from the Open Quantum Materials Database"}, "ground_state": {"method": "r²SCAN", "program": "our DFT code", "energy_above_hull_meV_per_atom": 32, "magnetic_order": "ferrimagnetic"}, "notes_on_the_results": {"notes": ["Within 1.5 eV of the Fermi level the density of states, per eV and atom and averaged over about 0.1 eV, is highest (1.36) at +1.20 eV. Within 1.5 eV of the Fermi level it is lowest (0.49) at −0.05 eV.", "The remaining notes are on the crystal's structure and ground state.", "Another structure of this formula, one from our own calculations in space group P4/nmm, lies 32 meV per atom below the crystal."]}, "run_times": {"this_property": ["Our DFT code, r²SCAN single point with density of states (4 atoms, 10×10×10 k-mesh, 19×19×19 k-mesh for the density of states, spin-polarised): 42 s on 4 vCPUs (Intel Xeon)."]}}